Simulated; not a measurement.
{"formula": "CaGeSiO5", "space_group": "C2/c", "property": "lattice thermal conductivity", "of": {"temperature_K": 300}, "method": {"name": "the phonons' Boltzmann equation with three-phonon, four-phonon and isotope scattering, and wave-like tunnelling between branches, on forces from r²SCAN", "program": "The DFT code, phono3py 4.13 and FourPhonon 1.3, with our own scripts for the force constants", "known_error": "In our test of r²SCAN near 300 K on 44 crystals that are bonded in three dimensions, it lay typically 13% above single crystals' measured values and 50% above polycrystals', and one in ten was off by a factor of 2."}, "notes": ["The crystal is taken as perfectly ordered, and any mixing of its elements on one kind of site, as in a solid solution, would usually lower the conductivity, and greatly if their masses differ widely.", "The conductivity is a mean over directions, for the perfect lattice as it is at 0 K, whether or not that survives to this temperature.", "The force constants were fitted to the forces in 86 randomly displaced supercells, with Born charges found by perturbation theory with r²SCAN.", "The strongest bonds set the cubic forces' share, which says little of a loosely held atom.", "The carriers' medians are weighted by the heat that each mode carries, and that of the free path needn't be the product of the other two. These medians follow whichever modes still carry the heat, so more scattering can raise them.", "Branches are counted from the lowest at each wavevector.", "The phonons' mesh has 490 wavevectors, and a listed mode's share of the heat is that of all its equivalent wavevectors together. The modes nearest Γ also stand for the longer waves that the mesh misses, so their shares, and those of the lowest frequencies, depend on the mesh.", "Tunnelling between branches is in the conductivity, and is left out of the shares of the heat and of the medians.", "An element's sites are numbered in the order in which the structure lists them.", "Wavevectors q are in the reciprocal axes of the conventional cell.", "The remaining notes are on the crystal's structure and ground state.", "The gap in r²SCAN is typically 20 to 30% too narrow, by our tests."], "values": {"conductivity_W_per_m_K": 7.1, "conductivity_by_axis_W_per_m_K": {"a": 6.6, "b": 7.1, "c": 6.5}, "principal_conductivities_W_per_m_K": [5.9, 7.1, 8.2], "isotopically_pure_conductivity_W_per_m_K": 7.1, "conductivity_in_100_nm_grains_W_per_m_K": 4.9, "conductivity_by_axis_within_one_100_nm_grain_W_per_m_K": {"a": 4.6, "b": 5.1, "c": 4.6}, "frequency_below_which_heat_is_carried_in_100_nm_grains_cm-1": {"50%": 109, "90%": 320}, "percent_of_heat_by_the_lowest_three_branches_in_100_nm_grains": 55, "lattice_thermal_diffusivity_mm2_per_s": 2.7, "isochoric_heat_capacity_MJ_per_m3_K": 2.61, "heat_carriers": {"median_free_path_nm": 31, "median_speed_km_per_s": 4.2, "median_lifetime_ps": 6.5, "percent_of_heat_capacity_that_carries_half_the_heat": 0.69}, "frequency_below_which_heat_is_carried_cm-1": {"50%": 79, "90%": 268}, "percent_of_heat_by_frequency_cm-1": {"0 to 50": 17, "50 to 100": 45, "100 to 150": 14, "150 to 200": 8, "200 to 250": 5, "250 to 300": 4, "300 to 350": 2, "350 to 400": 2, "over 400": 4}, "percent_of_heat_by_branch": {"1": 21, "2": 26, "3": 21, "4": 4, "5": 6, "6": 3, "7 to 48": 19}, "modes_that_carry_the_most_heat": [{"branch": 3, "at": "q = (0, 1/5, 0)", "equivalent_wavevectors": 2, "frequency_cm-1": 72, "speed_km_per_s": 9.2, "lifetime_ps": 20, "percent_of_heat": 4.7}, {"branch": 3, "at": "q = (0, 0, 1/7)", "equivalent_wavevectors": 2, "frequency_cm-1": 64, "speed_km_per_s": 8.0, "lifetime_ps": 22, "percent_of_heat": 3.6}, {"branch": 2, "at": "q = (0, 1/5, 1/7)", "equivalent_wavevectors": 4, "frequency_cm-1": 56, "speed_km_per_s": 5.2, "lifetime_ps": 22, "percent_of_heat": 2.8}, {"branch": 3, "at": "q = (1/7, 0, −1/7)", "equivalent_wavevectors": 2, "frequency_cm-1": 60, "speed_km_per_s": 6.9, "lifetime_ps": 22, "percent_of_heat": 2.8}, {"branch": 2, "at": "q = (1/7, 1/5, −1/7)", "equivalent_wavevectors": 4, "frequency_cm-1": 56, "speed_km_per_s": 5.4, "lifetime_ps": 17, "percent_of_heat": 2.3}, {"branch": 1, "at": "q = (1/7, 0, 0)", "equivalent_wavevectors": 2, "frequency_cm-1": 32, "speed_km_per_s": 3.9, "lifetime_ps": 56, "percent_of_heat": 2.3}, {"branch": 3, "at": "q = (1/7, 1/5, 0)", "equivalent_wavevectors": 4, "frequency_cm-1": 93, "speed_km_per_s": 7.9, "lifetime_ps": 7.7, "percent_of_heat": 2.2}, {"branch": 2, "at": "q = (0, 0, 1/7)", "equivalent_wavevectors": 2, "frequency_cm-1": 37, "speed_km_per_s": 5.3, "lifetime_ps": 29, "percent_of_heat": 2.2}], "heat_capacity_weighted_anharmonic_linewidth_percent_of_frequency": 1.7, "cubic_forces_at_classical_thermal_displacements_percent_of_harmonic": 13, "four_phonon_percent_of_heat_carrying_phonons_scattering": 8, "tunnelling_percent_of_conductivity": 7}, "structure": {"cell": {"a": 6.483, "b": 8.606, "c": 6.767, "beta": 113.52}, "sites": [["Ca", "4e", 0, 0.3326, 0.25], ["Ge", "4a", 0, 0, 0], ["Si", "4e", 0, 0.6843, 0.25], ["O", "4e", 0, 0.0714, 0.25], ["O", "8f", 0.1014, 0.2063, 0.6121], ["O", "8f", 0.1887, 0.433, 0.9148]], "relaxed_in": "r²SCAN", "starting_structure": "a calculated one from the Open Quantum Materials Database"}, "ground_state": {"method": "r²SCAN", "program": "dft", "energy_above_hull_meV_per_atom": 0, "magnetic_order": "none"}, "notes_on_the_results": {"notes": ["The direction of the lowest principal value lies 32° from c.", "The conductivity would be 9% higher without four-phonon scattering, and unchanged in the relaxation-time approximation.", "Our own correction for the longest sound waves, which phono3py's mesh samples poorly, gives 16% of the conductivity.", "The grains' walls are taken to scatter every phonon. The conductivity in grains includes 0.51 W/(m K) of tunnelling, which was calculated again with the walls' scattering added to the modes' widths. The values by axis within one grain include tunnelling.", "Tunnelling isn't calculated again for the mean values without four-phonon scattering and with one isotope of each element, but is held at 0.51 W/(m K).", "By the fitted force constants, the lowest optical mode at Γ is 96 cm⁻¹, with 75% of its kinetic energy on Ca and 22% on O (13% on O3); and the lowest mode of the waves that double the cell, at q = (1/2, 1/2, 0), is 82 cm⁻¹, moving the atoms mostly along c, with 48% of its kinetic energy on Ca, 24% on Ge and 22% on O (12% on O2). A mode can be low because its atoms are heavy, so these shares needn't show which atom is held most loosely.", "A separate calculation of its harmonic spectrum, by frozen waves, found no imaginary mode at its own wavevectors."]}, "run_times": {"this_property": ["Drawing of randomly displaced supercells: 2 s on 4 vCPUs (AMD EPYC).", "r²SCAN single point, 70 runs: from 6 s (64 atoms, 6 k-points) to 21 s (80 atoms, 4 k-points) on 16 vCPUs, summing to 11 min.", "r²SCAN single point, 20 runs: from 13 s (48 atoms, 2×2×2 k-mesh) to 18 s (80 atoms, 3 k-points) on 4 vCPUs (AMD EPYC), summing to 5.3 min.", "r²SCAN DFPT permittivity and Born charges with their ground state (16 atoms, 63 k-points, further k-points of its own for the field's response): 14 s on 16 vCPUs (AMD EPYC).", "phono3py and FourPhonon, phonon Boltzmann transport with three-phonon scattering and randomly sampled four-phonon processes, after a fit of force constants to given forces (16 atoms, 490 three-phonon q-points): 6.8 min on 16 vCPUs (AMD EPYC).", "Together these used 5.2 vCPU-hours."]}}